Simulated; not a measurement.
{"formula": "Rb2CaThS4", "space_group": "P2/m", "property": "effective masses", "method": {"name": "r²SCAN+rVV10 without spin–orbit coupling or phonons, as the bare bands' conductivity masses, averaged over each edge's carriers at 300 K", "program": "The DFT code and BoltzTraP2 26.3.1", "known_error": "We have no test on the bands of thorium, whose masses depend strongly on the functional."}, "notes": ["A carrier's mass is the harmonic mean over directions.", "The distance to the next band is the least at one k-point, among the states within 0.1 eV of the edge.", "In reality an actinide's 5f bands are much changed by spin–orbit coupling and by correlation, which are left out, so the figures for any edge that is made of them are only a rough guide.", "Coordinates of k are in the reciprocal axes of the conventional cell.", "The remaining notes are on the crystal's structure and ground state.", "The gap in r²SCAN+rVV10 is typically 20 to 30% too narrow, by our tests."], "structure": {"cell": {"a": 7.175, "b": 4.212, "c": 7.979, "beta": 107.66}, "sites": [["Rb", "1a", 0, 0, 0], ["Rb", "1e", 0.5, 0.5, 0], ["Ca", "1f", 0, 0.5, 0.5], ["Th", "1g", 0.5, 0, 0.5], ["S", "2m", 0.2423, 0, 0.6959], ["S", "2n", 0.2742, 0.5, 0.3016]], "relaxed_in": "r²SCAN+rVV10", "starting_structure": "a calculated one from the Alexandria database"}, "values": {"electron_mass_mₑ": 0.79, "electron_masses_by_direction_mₑ": {"along b": 0.56, "along [101]": 0.61, "at 6° from [10−1]": 2.8}, "electron_density_of_states_mass_mₑ": 0.94, "effective_density_of_conduction_states_at_300_K_per_cm3": 2.3e+19, "conduction_bottom_at": "Γ", "distance_to_the_next_conduction_band_eV": 0.96, "hole_mass_mₑ": 1.5, "hole_masses_by_direction_mₑ": {"at 17° from [101]": 0.95, "along b": 1.5, "at 11° from [10−1]": 3.2}, "hole_density_of_states_mass_mₑ": 1.6, "effective_density_of_valence_states_at_300_K_per_cm3": 5e+19, "valence_top_at": "zone-boundary point k = (0.5, 0, −0.5)", "distance_to_the_next_valence_band_eV": 0.01}, "ground_state": {"method": "r²SCAN+rVV10", "program": "dft", "energy_above_hull_meV_per_atom": 6, "magnetic_order": "none"}, "run_times": {"this_property": ["r²SCAN+rVV10 single point with band energies, 5 runs (8 atoms, 48 k-points): from 9 s (bands at 289 k-points) to 16 s (bands at 254 k-points) on 16 vCPUs (Intel Xeon), summing to 60 s.", "BoltzTraP2, band interpolation and Boltzmann transport (8 atoms, 6 bands, 581 irreducible k-points): 6 s on 4 vCPUs (AMD EPYC).", "Together these used 16 vCPU-minutes."]}}